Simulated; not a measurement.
{"formula": "Ga7AlP8", "space_group": "F-43m", "property": "point defect", "of": {"defect": "P on Al's site"}, "method": {"name": "DD-RSH-CAM supercell at one k-point, with the atoms held where r²SCAN left them after a search in PBEsol, and corrected for its size", "program": "VASP 6.6.1, with our DFT code for the band gap and the permittivities, and pydefect 0.10.1 for the correction", "known_error": "This sort of defect wasn't checked systematically, but donors' levels deeper than 0.1 eV were 0.4 eV from measured ones on average, and anion vacancies' 0.2 eV."}, "notes": ["Only the nearest neighbours are listed, so longer bonds may be left out.", "The remaining notes are on the crystal's structure and ground state.", "The gap in r²SCAN is typically 20 to 30% too narrow, by our tests."], "values": {"host_band_gap_eV": 2.33, "stable_charges": [2, 1, 0, -1], "transition_levels": [{"charges": "+2/+1", "above_valence_band_eV": 1.15, "below_conduction_band_eV": 1.19}, {"charges": "+1/0", "above_valence_band_eV": 1.45, "below_conduction_band_eV": 0.88}, {"charges": "0/-1", "above_valence_band_eV": 2.07, "below_conduction_band_eV": 0.27}]}, "structure": {"cell": {"a": 10.912}, "sites": [["Ga", "4a", 0, 0, 0], ["Ga", "24g", 0.0001, 0.25, 0.25], ["Al", "4b", 0.5, 0.5, 0.5], ["P", "16e", 0.375, 0.375, 0.375], ["P", "16e", 0.875, 0.875, 0.875]], "relaxed_in": "r²SCAN", "starting_structure": "an ordered model of a disordered alloy, made by putting other elements into a structure from the Materials Project or the Crystallography Open Database and relaxing it with the learned potential PET-OMat"}, "ground_state": {"method": "r²SCAN", "program": "our DFT code", "energy_above_hull_meV_per_atom": 2, "magnetic_order": "none"}, "notes_on_the_results": {"notes": ["Charges from +2 to −2 were calculated, in a supercell of 64 atoms whose images lie 10.9 Å apart. There, at one mean-value k-point, away from Γ, VASP relaxed 18 defect structures with PBEsol, and then, with r²SCAN, the best at each charge that the defect held. A relaxation stops, often at its first step in the second functional, once it is predicted to gain under 4 meV more in the first or 8 meV in the second, and that gain is counted. One that runs out of steps may have up to 50 meV left. The size correction (after Kumagai and Oba) uses a static permittivity of 11.2.", "VASP then ran DD-RSH-CAM on five of the defect's structures and on the perfect cell, with the atoms held. Those are the states that were stable in r²SCAN or might become so, and the hybrid hasn't tested any other charge. The valence-band top is the perfect cell's highest level, moved by r²SCAN's step from its k-point to the true top, and the gap of 2.3 eV is DD-RSH-CAM's by our DFT code. DD-RSH-CAM's share of exact exchange falls from 100% at short range to 11% at long range, which is the inverse of the crystal's electronic permittivity, and is half way between at 0.4 Å.", "As the Fermi level rises through the gap, the defect's charge goes from +2 to +1, then 0, then −1. (+2/+1) lies 1.15 eV above the valence-band top and 1.19 eV below the conduction-band bottom. (+1/0) lies 1.45 eV above the valence-band top and 0.88 eV below the conduction-band bottom. (0/−1) lies 2.07 eV above the valence-band top and 0.27 eV below the conduction-band bottom.", "Counting from the valence-band top, the study from r²SCAN's energies, in HSE06's gap of 2.3 eV, has (+2/+1) at 1.01 eV; (+1/0) at 1.34 eV; (0/−1) at 1.97 eV. That puts (+2/+1) 1.26 eV, (+1/0) 0.93 eV and (0/−1) 0.30 eV below HSE06's conduction-band bottom.", "At a charge of +2, it has 4 P at 2.25 Å, where Al had 4 P at 2.36 Å. At a charge of +1, with one unpaired electron and 75% of the atoms' spin on four P, it has 4 P at 2.27 to 2.32 Å, where Al had 4 P at 2.36 Å. At a charge of 0, it has 4 P at 2.32 to 2.41 Å, where Al had 4 P at 2.36 Å. At a charge of −1, with one unpaired electron and 73% of the atoms' spin on three P, it has 3 P at 2.23 to 2.28 Å, where Al had 4 P at 2.36 Å, and lies 1.1 Å off the site."]}, "run_times": {"this_property": ["Our DFT code, r²SCAN DFPT permittivity and Born charges with their ground state (16 atoms, 4×4×4 k-mesh, 4×4×4 k-mesh for the density and further k-points of its own for the field's response): 19 s on 16 vCPUs (AMD EPYC).", "Our DFT code, RPA@r²SCAN dielectric matrix at one q-point with its ground state (16 atoms, 1 k-point, 1,355 empty bands, 150 eV screening cutoff): 18 s on 16 vCPUs (AMD EPYC).", "Our DFT code, DD-RSH-CAM single point (16 atoms, 3×3×3 k-mesh): 26 s on 16 vCPUs (AMD EPYC).", "Our DFT code, DD-RSH-CAM's screened stand-in single point with band energies (16 atoms, 3×3×3 k-mesh, bands at 2 k-points): 34 s on 16 vCPUs (AMD EPYC).", "Our DFT code, r²SCAN single point (16 atoms, 3×3×3 k-mesh): 6 s on 4 vCPUs (AMD EPYC).", "Our DFT code, HSE06 single point with band energies (16 atoms, 3×3×3 k-mesh, bands at 2 k-points): 29 s on 16 vCPUs (AMD EPYC).", "Our DFT code, r²SCAN single point with band energies (16 atoms, 4×4×4 k-mesh, bands at 4 k-points): 12 s on 4 vCPUs (AMD EPYC).", "Our DFT code, r²SCAN DFPT Γ-point phonons, permittivity and Born charges with their ground state (16 atoms, 4×4×4 k-mesh, 4×4×4 k-mesh for the density and further k-points of its own for the field's response): 49 s on 16 vCPUs (AMD EPYC).", "pydefect, finite-size charge corrections, 21 runs: 2 to 3 s each on 4 vCPUs, summing to 43 s.", "Its runs, timed or not, include those on the perfect crystal, and the semilocal search for the defect's structures."]}}